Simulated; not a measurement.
{"formula": "Ag2UW2O10", "space_group": "Pnma", "property": "refractive index and optical absorption", "method": {"name": "r²SCAN by independent particles, moved to HSE06's gap, without excitons, local fields, phonons or spin–orbit coupling", "program": "dft", "known_error": "In our tests on 54 crystals with direct gaps over 1.2 eV, it missed the refractive index measured below the gap by 3% on average, while Abbe numbers were about a quarter too high, and absorption near the edge was often only half the measured."}, "notes": ["The onsets share the error of HSE06's gap. In our three tests on gaps that end in an empty f level, HSE06 without spin–orbit coupling lay 0 to 1.1 eV above the measured optical gap.", "The remaining notes are on the crystal's structure and ground state.", "Where empty 5f levels set the gap, that in r²SCAN can be far narrower than a hybrid functional's, and we haven't tested it against measurement.", "With spin–orbit coupling a gap in r²SCAN is usually too narrow, so it needn't be nearer the real one than the gap without."], "caution": "Some of these results are doubtful; see the notes after them.", "values": {"refractive_index_at_long_wavelengths": 2.24, "electronic_permittivity": 5.04, "refractive_index_at_589_nm": 2.35, "refractive_index_at_589_nm_by_polarisation": {"along a": 2.37, "along b": 2.35, "along c": 2.34}, "birefringence_at_long_wavelengths": 0.009, "birefringence_at_589_nm": 0.029, "abbe_number": 13, "onset_of_direct_absorption_at_1_per_μm_eV": 2.81, "onset_above_band_gap_eV": 0.09, "onset_of_direct_absorption_at_10_per_μm_eV": 3.6, "direct_absorption_at_589_nm_per_μm": 0, "efficiency_of_an_ideal_solar_cell_0.5_μm_thick_by_direct_absorption_percent": 6.5}, "structure": {"cell": {"a": 8.653, "b": 7.569, "c": 12.351}, "sites": [["Ag", "4c", 0.1686, 0.25, 0.1973], ["Ag", "4c", 0.3107, 0.25, 0.6854], ["U", "4c", 0.477, 0.25, 0.9999], ["W", "8d", 0.1507, 0.5003, 0.9187], ["O", "4c", 0.1834, 0.25, 0.9522], ["O", "4c", 0.3575, 0.25, 0.4256], ["O", "4c", 0.4645, 0.25, 0.147], ["O", "4c", 0.4948, 0.25, 0.8543], ["O", "8d", 0.0614, 0.518, 0.0927], ["O", "8d", 0.1518, 0.0219, 0.494], ["O", "8d", 0.213, 0.0097, 0.7845]], "relaxed_in": "r²SCAN", "starting_structure": "a measured one from the Crystallography Open Database"}, "ground_state": {"method": "r²SCAN", "program": "dft", "energy_above_hull_meV_per_atom": 0, "magnetic_order": "none"}, "notes_on_the_results": {"notes": ["Every transition is moved up by 1.32 eV, which makes the least direct gap 2.77 eV, as in HSE06. The band gap in HSE06 is 2.72 eV, and without phonons nothing is absorbed between the two.", "The transition across r²SCAN's least direct gap, at Γ, is weak: its Kane energy 2|p|²/m is 0.08 eV, as a mean over polarisations (0.25 along a, 0.00 along b and 0.00 along c). That is summed over the 4 transitions within about 0.03 eV of the lowest. The first transition at that point whose mean Kane energy is 1 eV or more lies 2.67 eV higher.", "Some polarisation reaches 1 per μm at 2.77 eV, and at 2.96 eV all of them do, a spread of 0.18 eV. By axis, it is first reached at 2.77 eV along a, 2.89 eV along b and 2.96 eV along c.", "Up to 10 eV, the mean ε₂, smoothed by 0.1 eV, has a peak of 5.1 at 5.5 eV.", "Sunlight (AM1.5G) offers 3.8 mA/cm² above the band gap of 2.72 eV, of which a film 500 nm thick on a mirror, with no reflection at its front, absorbs 2.9 by direct transitions. With only the radiative loss of a perfect absorber with that gap, a film's efficiency would be 6.5%.", "With an empty 5f shell, the real absorption can begin far under HSE06's gap. UO₃'s begins about 1 eV under it (Wei et al., Chem. Sci. 16, 6744, 2025), and uranyl salts absorb from 2.5 eV (Skrodzki et al., Sci. Rep. 8, 11629, 2018), though our HSE06 gives UO₂F₂ a gap of 5.0 eV. If p, d or f levels of uranium and W form a band edge, spin–orbit coupling mixes them, which can brighten a weak or forbidden transition, though not one that parity forbids, and can shrink the spread between polarisations. r²SCAN misplaces the f levels of uranium, so the transitions from or to them are unreliable.", "Spin–orbit coupling, which is left out, narrows the least direct gap by 0.10 eV, and may move the onsets by as much. The Abbe number would be lower, with the edge so near to blue light.", "The remaining notes are on the crystal's structure and ground state.", "The ground state's band edges weren't searched for again with spin–orbit coupling, so its gap with that may be too wide."]}, "run_times": {"this_property": ["HSE06 single point with band energies (60 atoms, 12 k-points, bands at 7 k-points): 9.7 min on 32 vCPUs (Intel Xeon).", "r²SCAN single point with independent-particle optics (60 atoms, 24 k-points, 12-point k-mesh for the optics, 542 bands, k·p interpolation between the k-points): 4.5 min on 16 vCPUs (Intel Xeon).", "r²SCAN single point with independent-particle optics (60 atoms, 24 k-points, 1 k-point for the optics, 164 empty bands): 74 s on 16 vCPUs (Intel Xeon).", "Together these used 6.7 vCPU-hours."]}}